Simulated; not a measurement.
{"formula": "La2Zn3Ge", "space_group": "Fmmm", "property": "plasma frequency and Fermi velocity", "method": {"name": "r²SCAN", "program": "The DFT code and BoltzTraP2 26.3.1", "known_error": "In our tests on 28 metals, its plasma frequencies missed the measured ones by 13% in the median and were mostly too high, most of all in the magnets Fe and FeSn, at 1.7 and 2.6 times the measured."}, "notes": ["BoltzTraP2 interpolated the bands from 861 irreducible k-points. The sums over the Fermi surface are at 300 K, without spin–orbit coupling. The plasma frequency is Drude's, unscreened. All electrons are taken to have one mean free path λ, which isn't calculated. Correlations that make electrons heavier are left out.", "These are the figures of the magnetic order that is given, and can change much with that order."], "caution": "The crystal's structure or ground state is in some doubt; see the notes after the results.", "values": {"plasma_frequency_eV": 2.32, "rms_fermi_velocity_1e5_m_per_s": 2.91, "resistivity_times_mean_free_path_1e-16_ohm_m2": 29.2, "lowest_plasma_frequency_eV": 1.91, "highest_plasma_frequency_eV": 2.55, "resistivity_times_mean_free_path_along_best_axis_1e-16_ohm_m2": 24.4, "resistivity_times_mean_free_path_along_worst_axis_1e-16_ohm_m2": 40.9, "spin_polarisation_of_current_percent": 29}, "structure": {"cell": {"a": 8.083, "b": 8.909, "c": 15.365}, "sites": [["La", "8f", 0.25, 0.25, 0.25], ["La", "8g", 0.2465, 0, 0], ["Zn", "8i", 0, 0, 0.1664], ["Zn", "16m", 0, 0.249, 0.4173], ["Ge", "8i", 0, 0, 0.3335]], "relaxed_in": "r²SCAN", "starting_structure": "a calculated one from the Alexandria database"}, "ground_state": {"method": "r²SCAN", "program": "dft", "energy_above_hull_meV_per_atom": 25, "magnetic_order": "ferromagnetic"}, "notes_on_the_results": {"notes": ["The plasma frequency is 2.55 eV along b, 2.46 along a and 1.91 along c, with a root mean square of 2.32.", "The resistivity times λ is 24.4 × 10⁻¹⁶ Ω m² along a, 26.9 along b and 40.9 along c, with a harmonic mean of 29.2.", "The mean plasma frequency is 1.86 eV for the majority spin and 1.39 eV for the minority spin, which add in squares. In these sums the two spins have 0.38 and 0.18 states per eV and atom, with root-mean-square velocities of 2.85 and 3.04 × 10⁵ m/s. With one relaxation time, the current's spin polarisation is 29%, in favour of the majority spin.", "The remaining notes are on the crystal's structure and ground state.", "DFT often gives a metal weak moments that the real one lacks, so this one's may not be real."]}, "run_times": {"this_property": ["r²SCAN single point with band energies, 7 runs (12 atoms, 360 k-points, spin-polarised): from 31 s (bands at 56 k-points) to 1.9 min (bands at 861 k-points) on 16 vCPUs (AMD EPYC), summing to 8.5 min.", "BoltzTraP2, band interpolation and Boltzmann transport, 4 runs (12 atoms, 14 bands): from 5 s (56 irreducible k-points) to 8 s (861 irreducible k-points) on 4 vCPUs (AMD EPYC), summing to 24 s.", "Together these used 2.3 vCPU-hours."]}}